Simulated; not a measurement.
{"formula": "Ba2MnSi2O7", "space_group": "P4_2/mnm", "property": "electric field gradients and quadrupole couplings", "method": {"name": "r²SCAN+U (U = 1.7 eV on Mn)", "program": "dft", "known_error": "In our tests on 74 crystals, none a known magnet or with a U, 83 quadrupole couplings lay typically 10% from the measured ones, but small ones can be far off, and in four salts with nearly degenerate d orbitals Fe's Mössbauer splittings were mostly 1.6 to 3 times too large."}, "notes": ["The gradients are for atoms at rest. Vzz is the tensor's principal value of largest size. A coupling is the size of eQVzz/h, for the isotope's tabulated quadrupole moment Q (Stone, IAEA, INDC(NDS)-0833, 2021). A site's number counts its element's sites in the structure's order.", "The gradients are those of the magnetic state, whose order, uneven filling of the orbitals or slight distortion can give a site a gradient or an asymmetry that the structure's symmetry forbids. Where it makes a site's atoms differ, the largest is given. An NQR line leaves out the hyperfine field of that order, which would split it.", "The remaining notes are on the crystal's structure and ground state.", "In our tests on oxides of divalent Mn or Ni, the gap in r²SCAN with a U was mostly too narrow, by up to 1.8 eV.", "r²SCAN+U can choose the wrong magnetic order, or give one to a crystal that really has none."], "caution": "The crystal's structure or ground state is in some doubt; see the notes after the results.", "values": {"sites": {"Ba1": {"Vzz_1e21_V_per_m2": 6.65, "asymmetry": 0.73, "isotope": "137Ba", "quadrupole_coupling_size_MHz": 38.0, "highest_NQR_line_MHz": 20.6}, "Ba2": {"Vzz_1e21_V_per_m2": 10.6, "asymmetry": 0.26, "isotope": "137Ba", "quadrupole_coupling_size_MHz": 60.7, "highest_NQR_line_MHz": 30.7}, "Mn": {"Vzz_1e21_V_per_m2": 3.87, "asymmetry": 0.0, "Vzz_axis": "along c", "isotope": "55Mn", "quadrupole_coupling_size_MHz": 30.9, "highest_NQR_line_MHz": 9.27}, "Si": {"Vzz_1e21_V_per_m2": 3.36, "asymmetry": 0.65}, "O1": {"Vzz_1e21_V_per_m2": 7.19, "asymmetry": 0.31, "isotope": "17O", "quadrupole_coupling_size_MHz": 4.45, "highest_NQR_line_MHz": 1.31}, "O2": {"Vzz_1e21_V_per_m2": 3.88, "asymmetry": 0.28, "isotope": "17O", "quadrupole_coupling_size_MHz": 2.4, "highest_NQR_line_MHz": 0.71}, "O3": {"Vzz_1e21_V_per_m2": 4.5, "asymmetry": 0.39, "isotope": "17O", "quadrupole_coupling_size_MHz": 2.79, "highest_NQR_line_MHz": 0.813}}}, "structure": {"cell": {"a": 8.28, "c": 10.96}, "sites": [["Ba", "4f", 0.156, 0.156, 0], ["Ba", "4g", 0.3186, 0.6814, 0], ["Mn", "4d", 0, 0.5, 0.25], ["Si", "8j", 0.3652, 0.3652, 0.2162], ["O", "4e", 0, 0, 0.3342], ["O", "8j", 0.3641, 0.3641, 0.3626], ["O", "16k", 0.0779, 0.6968, 0.3482]], "relaxed_in": "r²SCAN+U (U = 1.7 eV on Mn)", "starting_structure": "a calculated one from the Open Quantum Materials Database"}, "ground_state": {"method": "r²SCAN+U", "program": "dft", "energy_above_hull_meV_per_atom": 7, "magnetic_order": "antiferromagnetic"}, "notes_on_the_results": {"notes": ["By Löwdin's projections, Mn's d orbitals hold 5.23 electrons, and dxy + dx²−y² − (dxz + dyz)/2 − dz² is +0.03, with z along the axis of Vzz. These counts move charge from anions to cations, so they compare only between sites with like neighbours, and to about 0.03 electron. A positive imbalance makes Vzz more positive, but uneven p orbitals, which aren't counted, often outweigh it.", "The remaining notes are on the crystal's structure and ground state.", "The crystal lies 7 meV per atom above another structure of this formula, one from OQMD in space group P-42_1m."]}, "run_times": {"this_property": ["r²SCAN+U single point with electric field gradients (48 atoms, 64 k-points, spin-polarised): 77 s on 16 vCPUs (AMD EPYC).", "r²SCAN+U single point (48 atoms, 64 k-points, spin-polarised): 97 s on 16 vCPUs (AMD EPYC).", "Together these used 46 vCPU-minutes."]}}